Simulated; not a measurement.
{"formula": "Mg2HgCdS4", "space_group": "I-42m", "property": "point defect", "of": {"defect": "F on S's site"}, "method": {"name": "r²SCAN supercell at one k-point, searched from several starting structures in PBEsol, corrected for its size, and set against HSE06's band edges", "program": "VASP 6.6.1, with our DFT code for the band edges and the permittivity, and pydefect 0.10.1 for the correction"}, "notes": ["Charges from +1 to −1 were calculated, in a supercell of 48 atoms whose images lie 10.8 Å apart. There, at one mean-value k-point, away from Γ, VASP relaxed twelve defect structures with PBEsol, and then, with r²SCAN, the best at each charge that the defect held. A relaxation stops, often at its first step in the second functional, once it is predicted to gain under 4 meV more in the first or 8 meV in the second, and that gain is counted. One that runs out of steps may have up to 50 meV left. The size correction (after Kumagai and Oba) uses a static permittivity of 8.8 to 9.6 by axis.", "The remaining notes are on the crystal's structure and ground state.", "The gap in r²SCAN is typically 20 to 30% too narrow, by our tests."], "caution": "Some of these results are doubtful; see the notes after them.", "structure": {"cell": {"a": 5.799, "c": 11.475}, "sites": [["Mg", "4d", 0, 0.5, 0.25], ["Hg", "2a", 0, 0, 0], ["Cd", "2b", 0, 0, 0.5], ["S", "8i", 0.2479, 0.2479, 0.3673]], "relaxed_in": "r²SCAN", "starting_structure": "a calculated one from the Alexandria database"}, "values": {"host_band_gap_eV": 2.58, "stable_charges": [1, -1], "further_charges_may_be_stable": true, "transition_levels": [{"charges": "+1/-1", "above_valence_band_eV": 1.92, "below_conduction_band_eV": 0.67}], "formation_energy_with_fermi_level_at_valence_band_top_eV": {"+1": -0.24, "-1": 3.59}, "formation_energy_with_fermi_level_in_mid_gap_eV": 1.05, "growth_for_these_energies": {"favours_the_defect": "most", "chemical_potentials_from_elements_at_0_K_eV": {"F": -4.32, "S": -0.48}, "in_equilibrium_with": ["the phases into which the crystal would decompose, in its place", "elemental Hg", "solid HgS from the Materials Project", "solid MgS from the Materials Project", "solid MgF₂ from the Materials Project"]}}, "ground_state": {"method": "r²SCAN", "program": "our DFT code", "energy_above_hull_meV_per_atom": 27, "magnetic_order": "none"}, "notes_on_the_results": {"notes": ["Aligned by the mean electrostatic potential, HSE06's valence-band top lies 0.40 eV below r²SCAN's, and its conduction-band bottom 0.16 eV above r²SCAN's, whose gap is 2.03 eV with the supercell's settings. These values leave out spin–orbit coupling, which hardly changes the ground state's gap. Unless it is said below, a deep level stays put while those edges move, so its depth changes by that edge's shift.", "The level (+1/−1) takes more than one electron at once, but there the charge 0 lies 0.09 eV higher with its electron self-trapped (and its self-interaction taken out), so near that a negative U isn't shown.", "At a charge of +1, it has 2 Mg at 1.92 Å, where S had 2 Mg at 2.45 Å, 1 Cd at 2.54 Å and 1 Hg at 2.57 Å (of which 1 Hg is now 3.77 Å away and 1 Cd is now 3.56 Å away), and lies 0.7 Å off the site. At a charge of −1, it has 2 Mg at 1.90 Å, where S had 2 Mg at 2.45 Å, 1 Cd at 2.54 Å and 1 Hg at 2.57 Å (of which 1 Hg is now 3.06 Å away and 1 Cd is now 3.41 Å away), and lies 1.4 Å off the site, and one Hg atom has moved 1.0 Å towards the defect's site.", "These energies put the crystal 27 meV per atom above its competing phases of other formulas, which is within the functional's error, so it is taken as level with them, which narrows the chemical potentials' range or fixes them.", "The following capture's numbers are only for information, and aren't settled, since one of its two states is never stable. At a charge of 0 the defect can capture a hole from the valence-band top, which frees 2.01 eV. The atoms then move, by 13.3 amu^½ Å in mass-weighted distance, and give 1.20 eV to phonons, so the emission peaks at 0.80 eV. Of that relaxation, 0.17 eV is the correction for the cell's size, mostly for the ions' polarisation beyond it. The motion and its forces are only those within the cell. By the forces that set off that motion, the phonons' mean energy is 19 meV, and so the Huang–Rhys factor is 64. That makes the band 0.35 eV wide at half its height in the cold, and 0.60 eV at 300 K. The two states' parabolas cross 0.13 eV up, which is the classical barrier to capture without light. Any error in HSE06's gap passes into these energies. This capture is at the level (+1/0), 2.01 eV above the valence-band top and 0.57 eV below the conduction-band bottom. That isn't among the levels above, since the state at a charge of 0 misses being stable by 0.09 eV where it comes nearest. In that state the electron traps itself. 42% of its orbital is on one Hg, with 39% in all on three S nearby. The Hg's 3 bonds to S, of 2.48 Å, lengthen by between 0.21 and 0.27 Å. The Hg moves 0.90 Å relative to those neighbours.", "With the Fermi level at the valence-band top, the formation energy is 1.77 eV at a charge of 0. By these runs that charge is never stable.", "F₂ is taken as no richer than at 1000 K and 1 bar, and all else is at 0 K. With the Fermi level less than 0.24 eV above the valence-band top its energy is below zero, so it would form until it had pushed the Fermi level back.", "Only the nearest neighbours are listed, so longer bonds may be left out. HSE06 often makes so wide a gap too narrow, by a few tenths of an eV or, in the widest, by over 2 eV, so levels may lie further from one edge or both than is given, and one just inside the true gap may be missed. The edges' error also passes into the formation energies of charged states, and of those with a shallow or localised carrier."], "on_the_method": {"known_error": "Twenty donors' levels were 0.15 eV from measured ones on average, but the seven deeper than 0.1 eV were 0.4 off and the worst 1.4; formation energies were 0.5 eV off for Schottky and Frenkel pairs, nearly all in halides, and a like calculation of neutral oxygen vacancies was 0.8 eV off."}}, "run_times": {"this_property": ["Our DFT code, r²SCAN single point (8 atoms, 75 k-points): 7 s on 4 vCPUs (AMD EPYC).", "Our DFT code, HSE06 single point with band energies (8 atoms, 75 k-points, bands at 1 k-point): 42 s on 16 vCPUs (AMD EPYC).", "Our DFT code, r²SCAN single point with band energies (8 atoms, 5×5×5 k-mesh, bands at 4 k-points): 7 s on 4 vCPUs (AMD EPYC).", "Our DFT code, r²SCAN DFPT Γ-point phonons, permittivity and Born charges with their ground state (8 atoms, 75 k-points, further k-points of its own for the field's response): 22 s on 16 vCPUs (AMD EPYC).", "pydefect, finite-size charge corrections, 14 runs: 2 to 5 s each on 4 vCPUs (AMD EPYC), summing to 52 s.", "Its runs, timed or not, include those on the perfect crystal, and any on an element, but not those behind its hull of competing phases."]}}